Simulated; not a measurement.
{"formula": "SrCu2O3", "space_group": "Cmmm", "property": "band gap", "method": {"name": "HSE06, without phonons or spin–orbit coupling", "program": "dft", "known_error": "In our tests on nine magnetic oxides of copper, HSE06's gap was always wider than the measured one, by 1.4 eV on average."}, "notes": ["Whether the gap is direct is judged in the zone of the magnetic cell, which is 4 times as large as the crystal's primitive cell and folds its bands.", "Excitations within a partly filled d shell can absorb light far below this gap.", "The remaining notes are on the crystal's structure and ground state.", "The measured crystal that matches it was made under high pressure, and may be only metastable at normal pressure.", "r²SCAN can choose the wrong magnetic order, or give one to a crystal that really has none."], "caution": "The crystal's structure or ground state is in some doubt; see the notes after the results.", "values": {"band_gap_eV": 3.18, "gap_type": "indirect", "least_direct_gap_eV": 3.53, "sizes_of_the_largest_moments_within_atomic_spheres_μB": {"Cu": 0.67}}, "structure": {"cell": {"a": 3.92, "b": 11.526, "c": 3.504}, "sites": [["Sr", "2a", 0, 0, 0], ["Cu", "4j", 0, 0.3347, 0.5], ["O", "2c", 0.5, 0, 0.5], ["O", "4j", 0, 0.1703, 0.5]], "relaxed_in": "r²SCAN", "starting_structure": "a calculated one from the Materials Project"}, "ground_state": {"method": "r²SCAN", "program": "dft", "energy_above_hull_meV_per_atom": 8, "band_gap_eV": 1.1, "magnetic_order": "antiferromagnetic"}, "notes_on_the_results": {"notes": ["The remaining notes are on the crystal's structure and ground state.", "The crystal's relaxation began in space group Pmmn with 12 atoms in the primitive cell, and ended within 0.03 Å of the higher symmetry of space group Cmmm."]}, "run_times": {"this_property": ["HSE06 single point with band energies (24 atoms, 32 k-points, bands at 3 k-points, spin-polarised): 11 min on 16 vCPUs (Intel Xeon)."]}}